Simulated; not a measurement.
{"formula": "PdPS", "space_group": "Pbcn", "property": "refractive index and optical absorption", "method": {"name": "r²SCAN+rVV10 by independent particles, moved to HSE06's gap, without excitons, local fields, phonons or spin–orbit coupling", "program": "dft", "known_error": "In our tests on 54 crystals with direct gaps over 1.2 eV, it missed the refractive index measured below the gap by 3% on average, while Abbe numbers were about a quarter too high, and absorption near the edge was often only half the measured."}, "notes": ["Local fields would lower the index and the absorption most for light polarised perpendicular to its layers. In our tests on four layered semiconductors, that index less the one within the layers was 0.2 to 0.6 too high, so a large birefringence may be half the real one, and a small one many times too small or of the wrong sign.", "The onsets share the error of HSE06's gap. In our tests on nine compounds of Pd, Pt or Ir without moments, none an oxide, fluoride or chloride, HSE06 missed the measured gap by 0.3 eV on average, either way.", "Coordinates of k are in the reciprocal axes of the conventional cell."], "caution": "Some of these results are doubtful; see the notes after them.", "structure": {"cell": {"a": 13.397, "b": 5.686, "c": 5.705}, "sites": [["Pd", "8d", 0.1128, 0.2468, 0.1588], ["P", "8d", 0.0815, 0.1305, 0.7811], ["S", "8d", 0.1525, 0.364, 0.5455]], "relaxed_in": "r²SCAN+rVV10", "starting_structure": "a calculated one from the Materials Project"}, "values": {"refractive_index_at_long_wavelengths": 3.3, "electronic_permittivity": 10.9, "refractive_index_at_589_nm": 4.05, "refractive_index_at_589_nm_by_polarisation": {"along a": 3.46, "along b": 4.34, "along c": 4.28}, "birefringence_at_long_wavelengths": 0.639, "birefringence_at_589_nm": 0.875, "abbe_number": null, "onset_of_direct_absorption_at_1_per_μm_eV": 2.0, "onset_above_band_gap_eV": 0.19, "onset_of_direct_absorption_at_10_per_μm_eV": 2.39, "direct_absorption_at_589_nm_per_μm": 3.8, "efficiency_of_an_ideal_solar_cell_0.5_μm_thick_by_direct_absorption_percent": 20.2}, "ground_state": {"method": "r²SCAN+rVV10", "program": "dft", "energy_above_hull_meV_per_atom": 0, "magnetic_order": "none"}, "notes_on_the_results": {"notes": ["Every transition is moved up by 0.75 eV, which makes the least direct gap 1.97 eV, as in HSE06. The band gap in HSE06 is 1.81 eV, and without phonons nothing is absorbed between the two.", "The transition across r²SCAN+rVV10's least direct gap, at a point near k = (0.42, 0.46, 0.38), is weak: its Kane energy 2|p|²/m is 0.09 eV, as a mean over polarisations (0.02 along a, 0.21 along b and 0.02 along c). Several states lie at each end, and the Kane energy is summed over those at one end. The first transition at that point whose mean Kane energy is 1 eV or more lies 0.67 eV higher.", "Some polarisation reaches 1 per μm at 1.98 eV, and at 2.07 eV all of them do, a spread of 0.09 eV. By axis, it is first reached at 2.07 eV along a, 1.98 eV along b and 2.02 eV along c.", "Up to 9 eV, the mean ε₂, smoothed, has peaks of 15 at 3.2 eV and 13 at 4.3 eV.", "Light of 589 nm lies above the direct gap, so the index there is the real part of a complex one, which we haven't tested and which can change fast with the wavelength. The mean index rises by 0.6347 from 656 to 486 nm, for an Abbe number of 4.8, which doesn't count, since the crystal absorbs at or near those wavelengths.", "Sunlight (AM1.5G) offers 19.4 mA/cm² above the band gap of 1.81 eV, of which a film 500 nm thick on a mirror, with no reflection at its front, absorbs 14.6 by direct transitions. With only the radiative loss of a perfect absorber with that gap, a film's efficiency would be 20.2%.", "The remaining notes are on the crystal's structure and ground state.", "Learned potentials relaxed some other structures of this formula and put them higher, and DFT didn't calculate them, so one may still be lower.", "At its size, the gap in r²SCAN+rVV10 is typically 20 to 40% too narrow, by our tests, and can be under half the real one."]}, "run_times": {"this_property": ["HSE06 single point with band energies (24 atoms, 36 k-points, bands at 3 k-points): 39 s on 32 vCPUs (AMD EPYC).", "r²SCAN+rVV10 single point with independent-particle optics, 2 runs (24 atoms, 48 k-points): 60 s (1 k-point for the optics, 73 empty bands) and 11 min (126 empty bands) on 4 vCPUs.", "Together these used 69 vCPU-minutes."]}}